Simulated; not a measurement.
{"property": "XPS core-level shifts at a defect", "host": "wurtzite BeO", "formula": "BeO", "space_group": "P6_3mc", "defect": "B on a site of Be next to an interstitial H", "symbol": "B_Be–H_i(-2)", "charge": -2, "series": ["Core-level shifts of B in wurtzite BeO", "Core-level shifts of the host's atoms around a guest on a site of Be next to an interstitial H in wurtzite BeO"], "method": "Every value is calculated by DFT, and not measured, in the plane-wave PAW program VASP 6.6.1. The cell has 224 sites, on a lattice from r²SCAN in our DFT code, with one mean-value k-point, a cutoff of 410 eV and the PAW files B_GW, Be_GW, H and O. The start is the lowest state of this charge in an earlier search of many sites, shapes and spins, in r²SCAN and HSE06. Its relaxation is in the meta-GGA r²SCAN, as a closed shell. That state's bonds, charges and core levels are used to choose at most three atoms, within 5.5 Å of the defect. On that structure, r²SCAN, the screened hybrid HSE06 and the GGA PBEsol give each one's binding energy as the difference of two total energies (ΔSCF), without and with a whole core hole. Its electron leaves the cell, the valence electrons relax, and the atoms and the other core electrons are held. The hole has no spin, and there is no spin–orbit coupling. Such an energy holds a constant of the PAW file, so only its shift is given, from a reference in the same supercell. Our own code aligns each cell with the perfect one by its far atoms' core levels, and takes out the potential of a charged defect's images, as Kumagai and Oba's point charges (Phys. Rev. B 89, 195205) in the crystal's calculated static permittivity. Bader charges are from critic2, with the smooth valence density summed in the whole density's basins, so they can differ from all-electron ones. The warm-ups start from neutral atoms' density, which in a charged cell draws a harmless warning from VASP's mixer (BRMIX).", "definitions": "A positive shift is to a higher binding energy. It's that between two peaks of one sample, with one Fermi level, in the limit of few defects. A defect that moves the Fermi level also moves all the peaks together, which isn't counted. A charged defect's own potential is counted, with no screening by free carriers or by a nearby defect of the other sign. The initial-state part is from the Kohn–Sham core level in the ground state, and the screening part is the rest, which is negative where the electrons screen the hole better than at the reference. The final state is the one that an SCF with a closed shell reached, and there are no satellites, widths or intensities. Few atoms lie beside a dilute defect, so a shift doesn't show that its peak could be seen. A small v is a vacancy.", "lab_check": "This method missed its lab check, whose mark was a mean miss of 25%. On 36 shifts of a host's atom with one or two known bonds changed, r²SCAN's mean miss was 0.63 eV, or 56% of the measured shifts' mean size (59% in HSE06 and 52% in PBEsol). Of the 34 that were measured at 0.3 eV or more, it gave 33 the right sign and 1 almost no shift, but it gave the smaller shift of Si–H in silicon the wrong sign. All are lines of O, C, Si, Ge or As, so no metal's line was checked, and none was measured at a lone defect in a bulk crystal. They are of the same bond at a surface, at an interface or in a film, where its strain, screening and charge differ. Our shift was too large in 13 of the 14 where our defect was charged (mostly O–H), and too small in 15 of the 22 where it was neutral. On 6 shifts between two forms of a guest, mostly in heavily doped or implanted samples, r²SCAN's mean miss was 2.55 eV (89%), with every sign right. Most of that miss is from two shifts in SiO₂ between forms of opposite charge, which it made about 2.5 times too large.", "known_error": "In our tests in r²SCAN, a cell about twice as large moved 35 shifts at 16 charged defects by a mean 0.02 eV (1.5% of their mean size) and at most 0.08, and 12 shifts at 6 neutral ones by a mean 0.04 eV (6%) and at most 0.15, at a deep defect in silicon. A cutoff of 600 eV with harder PAW files for the light elements moved 20 shifts by a mean 0.01 eV (0.7%). Like atoms' core levels in the perfect cells differ by up to 0.04 eV, and mostly by under 0.01, so a shift of under 0.1 eV means little. Searching 61 defects again, with three times the random moves, found a lower state at 7 of their 183 stable charges (4%).", "notes": ["H has no core level.", "In our test on one pair of gas molecules, the frozen core of this PAW file for B made the B 1s shift 7% larger than all-electron ΔSCF's in PySCF.", "For Be 1s, r²SCAN's initial-state shifts are rough, and so are its screening parts. The whole shifts aren't affected."], "lines": [{"line": "B 1s", "atom": "B1", "which": "the defect's own B", "neighbours_in_r²SCAN": "1 H at 1.13 Å, 2 O at 1.58 to 1.59 Å and 2 Be at 1.85 to 1.92 Å", "Bader_charge_in_r²SCAN_e": 0.68, "against": "the line of B_Be(+1) in the same crystal", "shift_eV": {"r²SCAN": -7.61, "HSE06": -7.58, "PBEsol": -7.22}, "agreement_between_methods": "The three methods agree on the sign. They span 0.39 eV, or 5% of their mean size.", "parts_in_r²SCAN_eV": {"initial_state": -6.87, "screening": -0.74}, "alignment_and_images_included_in_r²SCAN_eV": -1.46, "reference_sites_in_r²SCAN": [{"neighbours": "4 O at 1.51 Å", "Bader_charge_e": 2.37}]}, {"line": "Be 1s", "atom": "Be5", "which": "the Be whose bonds the defect changes most, or one of several such, which is on or near a site of its own, 1.9 Å from the nearest part of the defect", "neighbours_in_r²SCAN": "3 O at 1.56 to 1.71 Å, 1 B at 1.85 Å and 1 Be at 2.09 Å", "Bader_charge_in_r²SCAN_e": 1.67, "against": "the line of Be in the perfect crystal", "shift_eV": {"r²SCAN": -3.28, "HSE06": -3.28, "PBEsol": -3.16}, "agreement_between_methods": "The three methods agree on the sign. They span 0.12 eV, or 4% of their mean size.", "alignment_and_images_included_in_r²SCAN_eV": -0.93, "reference_sites_in_r²SCAN": [{"neighbours": "4 O at 1.64 to 1.65 Å", "Bader_charge_e": 1.72}]}, {"line": "O 1s", "atom": "O4", "which": "the O whose bonds the defect changes most, or one of several such, which is on or near a site of its own, 1.6 Å from the nearest part of the defect", "neighbours_in_r²SCAN": "3 Be at 1.57 to 1.67 Å and 1 B at 1.59 Å", "Bader_charge_in_r²SCAN_e": -1.69, "against": "the line of O in the perfect crystal", "shift_eV": {"r²SCAN": -1.21, "HSE06": -1.19, "PBEsol": -1.15}, "agreement_between_methods": "The three methods agree on the sign. They span 0.06 eV, or 5% of their mean size.", "parts_in_r²SCAN_eV": {"initial_state": -0.89, "screening": -0.32}, "alignment_and_images_included_in_r²SCAN_eV": -0.93, "reference_sites_in_r²SCAN": [{"neighbours": "4 Be at 1.64 to 1.65 Å", "Bader_charge_e": -1.72}]}], "structure_in_r²SCAN": {"shape": "One B lies 0.65 Å from a 4-fold site of Be, with 1 H at 1.13 Å, 2 O at 1.58 to 1.59 Å and 2 Be at 1.85 to 1.92 Å. One H lies between the sites, with 1 B at 1.13 Å and 4 O at 1.86 to 2.21 Å. Those two atoms are 1.13 Å apart. Of the host's other atoms, these have drawn together: Be–Be from 2.69 to 2.09 Å. Of the host's other atoms, these have drawn apart: O–Be from 1.64 to 2.39 Å.", "largest_force_eV_per_Å": 0.02, "triplet_above_the_closed_shell_at_this_structure_and_k_point_eV": 4.77, "nearest_and_most_shifted_atoms": {"columns": "atom, x, y and z (Å from the defect's middle), Bader charge (e), and initial-state shift (eV; B 1s, Be 1s and O 1s) from its own site in the perfect crystal, or for one of the defect's own atoms from its reference", "rows": ["B1 0.196 -0.469 0.251 +0.68 -6.87", "H2 -0.196 0.470 -0.251 -0.64 –", "O3 -0.264 -0.220 1.740 -1.70 -0.72", "O4 -0.357 -1.713 -0.561 -1.69 -0.89", "O6 -1.942 0.873 -0.743 -1.68 -2.92", "Be7 1.142 -2.129 0.043 +1.71 -1.16", "O8 1.690 1.009 -0.864 -1.69 -3.46", "Be9 -1.593 2.233 -0.107 +1.72 -1.37", "Be10 1.226 2.267 -0.133 +1.72 -1.54", "Be11 1.141 0.651 2.126 +1.72 -0.68", "Be12 -0.227 -1.732 2.227 +1.72 -1.01", "Be13 -1.603 0.731 -2.234 +1.72 -1.48", "Be14 1.236 0.763 -2.284 +1.72 -1.71", "O15 -0.203 -0.043 -2.746 -1.72 -1.08", "O16 -0.204 3.020 -0.626 -1.73 -1.04", "Be17 -2.972 -0.049 -0.095 +1.72 -1.47", "O18 4.075 0.784 -0.640 -1.69 -2.61"]}, "references": {"B_Be(+1)": "One B lies on a 4-fold site of Be, with 4 O at 1.51 Å."}, "primitive_cell_Å": ["2.6907 0.0000 0.0000", "-1.3454 2.3303 0.0000", "0.0000 0.0000 4.3706"], "supercell_matrix": [[-3, -5, 1], [-5, -3, -1], [4, 1, -2]], "nearest_image_Å": 12.5}, "run_times": ["r²SCAN relaxation in VASP, with core levels and a triplet's single point, 2 runs (224 to 225 atoms): 412 to 421 s each on 16 vCPUs (AMD EPYC).", "r²SCAN relaxation of the perfect cell in VASP, with core levels (224 atoms): 248 s on 16 vCPUs (AMD EPYC).", "r²SCAN single point in VASP, and its Bader charges in critic2, 3 runs (224 to 225 atoms): 236 to 473 s each on 16 vCPUs (AMD EPYC, Intel Xeon).", "r²SCAN single points without a core hole and with each, in VASP, from a semilocal warm-up, 4 runs (224 to 225 atoms): 400 to 890 s each on 16 vCPUs (AMD EPYC, Intel Xeon).", "HSE06 single point without a core hole, in VASP, from a semilocal warm-up, 3 runs (224 to 225 atoms): 749 to 1,164 s each on 16 vCPUs (AMD EPYC, Intel Xeon).", "HSE06 single point with a core hole, in VASP, from a semilocal warm-up, 6 runs (224 to 225 atoms): 625 to 1,057 s each on 16 vCPUs (AMD EPYC, Intel Xeon).", "PBEsol single points without a core hole and with each, in VASP, from a semilocal warm-up, 4 runs (224 to 225 atoms): 211 to 391 s each on 16 vCPUs (AMD EPYC, Intel Xeon).", "PBEsol single point without a core hole, in VASP, from a semilocal warm-up (224 atoms): 63 s on 16 vCPUs (AMD EPYC)."]}